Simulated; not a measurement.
{"material": "amorphous Al₂Hf₂O₇ on Si", "family": "amorphous insulators on silicon, germanium and other cubic channels", "design": {"channel": "Si", "host": "Al", "guest": "Hf", "share": 0.5, "nitrogen": 0}, "what": "one cell of amorphous Al₂Hf₂O₇", "formula": "Al20Hf20O70", "method": "Quenched from the melt with the learned potential PET-MAD, which also gave the vibrations, and relaxed with its cell in r²SCAN (our DFT code). The gap with vibrations is from one snapshot, so its difference from the gap at rest is noisy. A gap is at Γ. It passes over one filled level for every 20 anions, and up to as many empty ones that are spread over fewer than ten atoms. The optical permittivity is from r²SCAN in VASP.", "check_against_measurements": {"summary": "This method failed its check, against internal photoemission from one group on 12 channels and photoemission from seven groups on silicon. Between channels, a change in the insulator's conduction edge over the channel's valence edge was 0.68 eV off (root mean square), where 0.5 was allowed and predicting no change gives 0.70. A change of insulator was 0.69 eV off for electrons, against 0.64, and 0.87 for holes, against 0.92. Without silica, both were about twice as far off as predicting no change. Against internal photoemission, the conduction edges of insulators other than silica lay 0.5 eV too low on silicon, on average, and 0.5 eV too high on germanium. Barriers for holes were 0.7 eV too high on average, and Al₂O₃'s and HfO₂'s on silicon 0.9 to 2.3 eV too high. Nine of the alloy channels weren't compared, SiGe among them. The channel's gap, which the barrier for electrons subtracts, is unchecked, as are the density, the permittivity and the bonds.", "properties": {}}, "caveats": ["By our own rule, a cell is partly crystallised if its cations' strongest Bragg peak is over half a perfect crystal's. Glassy ones have 0.15 to 0.4 of it, and some lie between.", "The hybrid's gaps of these glasses can miss those of real films by about 2 eV either way. Silica's is 9.9 eV against a measured 8.9 (Afanas'ev and Stesmans, 2000)."], "quench_ps": 14.1, "partly_crystallised": false, "density_g_cm3": 6.654, "optical_permittivity_zz": 3.589, "gap_ev": {"r2scan": 4.716, "hse06": 5.81, "dielectric_dependent_pbe0": 6.842, "dielectric_dependent_pbe0_with_vibrations": 6.461}, "cations": {"Al": {"anions_around": 4.6, "median_bond_angstrom": 1.819}, "Hf": {"anions_around": 6.3, "median_bond_angstrom": 2.101}}, "largest_force_left_ev_angstrom": 0.022, "structure_from_learned_potential": {"lattice_angstrom": [[11.009, 0.0, 0.0], [0.0, 11.009, 0.0], [0.0, 0.0, 11.009]], "sites_fractional": [["Hf", 0.6261, 0.7214, 0.8617], ["O", 0.4359, 0.7488, 0.5163], ["O", 0.5634, 0.614, 0.722], ["Hf", 0.0367, 0.3309, 0.1599], ["Al", 0.4971, 0.4981, 0.6372], ["Hf", 0.9036, 0.743, 0.6022], ["O", 0.0018, 0.2458, 0.309], ["Al", 0.3671, 0.474, 0.8909], ["Al", 0.324, 0.3226, 0.0655], ["O", 0.5106, 0.3482, 0.5668], ["Al", 0.9129, 0.77, 0.9393], ["O", 0.3918, 0.6267, 0.9227], ["O", 0.9814, 0.8026, 0.4378], ["Al", 0.5022, 0.1413, 0.1474], ["Al", 0.3965, 0.2806, 0.6633], ["Al", 0.4752, 0.314, 0.3992], ["O", 0.8811, 0.2659, 0.5972], ["O", 0.7261, 0.8748, 0.2821], ["Al", 0.093, 0.8413, 0.7802], ["O", 0.0664, 0.507, 0.1743], ["O", 0.1843, 0.7573, 0.6018], ["O", 0.8484, 0.3463, 0.1333], ["O", 0.5321, 0.7597, 0.0359], ["Hf", 0.8742, 0.2917, 0.7985], ["O", 0.24, 0.0603, 0.2755], ["O", 0.9019, 0.6073, 0.9609], ["Al", 0.136, 0.7646, 0.4211], ["O", 0.0422, 0.2113, 0.7562], ["O", 0.7561, 0.7299, 0.7087], ["O", 0.5977, 0.2342, 0.0631], ["O", 0.5367, 0.8468, 0.7538], ["O", 0.6586, 0.5733, 0.9743], ["O", 0.2514, 0.884, 0.413], ["O", 0.4504, 0.4029, 0.775], ["Hf", 0.7995, 0.517, 0.0882], ["Hf", 0.3653, 0.0591, 0.4077], ["O", 0.7649, 0.8438, 0.9104], ["O", 0.8705, 0.0552, 0.4675], ["O", 0.3844, 0.9863, 0.5871], ["O", 0.9875, 0.9817, 0.2593], ["Al", 0.9946, 0.1021, 0.3689], ["O", 0.1425, 0.504, 0.7689], ["O", 0.8993, 0.4623, 0.7257], ["O", 0.0976, 0.1249, 0.5038], ["Hf", 0.6148, 0.7361, 0.5805], ["Hf", 0.7021, 0.3005, 0.5437], ["O", 0.9961, 0.7071, 0.7865], ["O", 0.3357, 0.2263, 0.4939], ["Hf", 0.5407, 0.8565, 0.2021], ["O", 0.5417, 0.671, 0.2778], ["Al", 0.9399, 0.4336, 0.5672], ["O", 0.2412, 0.2894, 0.6908], ["O", 0.5676, 0.5658, 0.4947], ["Al", 0.1794, 0.2582, 0.5437], ["O", 0.1691, 0.695, 0.0239], ["O", 0.6569, 0.9159, 0.5556], ["Hf", 0.1764, 0.5595, 0.5947], ["O", 0.6873, 0.3139, 0.7288], ["O", 0.1824, 0.962, 0.083], ["O", 0.7646, 0.6998, 0.4704], ["O", 0.5114, 0.9631, 0.3563], ["O", 0.3497, 0.5251, 0.5804], ["O", 0.3312, 0.6028, 0.1891], ["Al", 0.9927, 0.5409, 0.8379], ["O", 0.8283, 0.0705, 0.0327], ["O", 0.9924, 0.5935, 0.5611], ["O", 0.4432, 0.4205, 0.0291], ["O", 0.2097, 0.6214, 0.4137], ["O", 0.2193, 0.2935, 0.1765], ["Al", 0.7704, 0.0073, 0.895], ["Hf", 0.697, 0.0289, 0.3898], ["Hf", 0.9594, 0.0853, 0.6346], ["Hf", 0.3931, 0.6029, 0.3847], ["O", 0.0047, 0.9051, 0.9053], ["O", 0.0048, 0.3836, 0.9114], ["Al", 0.2182, 0.1255, 0.1276], ["Hf", 0.9947, 0.9916, 0.07], ["O", 0.8423, 0.0872, 0.7723], ["Al", 0.7558, 0.2075, 0.1049], ["O", 0.8284, 0.621, 0.2392], ["Al", 0.219, 0.8995, 0.233], ["O", 0.9199, 0.8158, 0.099], ["O", 0.5558, 0.0007, 0.1088], ["O", 0.8105, 0.4479, 0.4757], ["Al", 0.3184, 0.8413, 0.5624], ["Hf", 0.3097, 0.785, 0.9819], ["O", 0.1221, 0.7658, 0.2538], ["Al", 0.139, 0.337, 0.8145], ["O", 0.2439, 0.8497, 0.829], ["O", 0.7285, 0.1399, 0.2552], ["O", 0.3573, 0.8454, 0.1724], ["O", 0.6222, 0.1367, 0.5277], ["O", 0.0967, 0.3948, 0.5311], ["O", 0.2521, 0.3646, 0.9277], ["O", 0.4671, 0.167, 0.7442], ["Hf", 0.551, 0.0111, 0.6779], ["O", 0.3642, 0.1654, 0.0608], ["O", 0.7629, 0.2756, 0.9373], ["O", 0.6277, 0.0662, 0.8493], ["Hf", 0.5893, 0.2469, 0.8722], ["Hf", 0.8882, 0.7959, 0.2762], ["Al", 0.1694, 0.6272, 0.1699], ["O", 0.6447, 0.4887, 0.1865], ["O", 0.4603, 0.1848, 0.2992], ["O", 0.6326, 0.3556, 0.3811], ["Hf", 0.6954, 0.538, 0.3629], ["O", 0.9992, 0.9076, 0.6607], ["O", 0.0685, 0.1627, 0.0674], ["O", 0.4015, 0.4362, 0.341], ["Hf", 0.5051, 0.5809, 0.1055]]}, "structure_after_r2scan": {"lattice_angstrom": [[11.229, -0.155, 0.367], [-0.155, 10.964, -0.33], [0.367, -0.33, 10.623]], "sites_fractional": [["Hf", 0.6299, 0.7179, 0.8519], ["O", 0.4237, 0.7369, 0.5284], ["O", 0.5509, 0.6187, 0.6991], ["Hf", 0.0372, 0.3412, 0.1832], ["Al", 0.4773, 0.4972, 0.6184], ["Hf", 0.9048, 0.7203, 0.5828], ["O", 0.9819, 0.2579, 0.3349], ["Al", 0.3789, 0.4855, 0.904], ["Al", 0.338, 0.3804, 0.1347], ["O", 0.4986, 0.3388, 0.555], ["Al", 0.9074, 0.7786, 0.9283], ["O", 0.4321, 0.6391, 0.9237], ["O", 0.9882, 0.7799, 0.4139], ["Al", 0.4982, 0.1513, 0.1577], ["Al", 0.3792, 0.275, 0.6781], ["Al", 0.4933, 0.3217, 0.3834], ["O", 0.8656, 0.2512, 0.5892], ["O", 0.7167, 0.8649, 0.2808], ["Al", 0.0921, 0.8236, 0.7499], ["O", 0.0775, 0.5168, 0.1721], ["O", 0.1603, 0.7392, 0.5984], ["O", 0.849, 0.3511, 0.1619], ["O", 0.5956, 0.7551, 0.0469], ["Hf", 0.8725, 0.287, 0.7931], ["O", 0.2602, 0.0494, 0.2678], ["O", 0.9013, 0.6151, 0.9587], ["Al", 0.1472, 0.7675, 0.4093], ["O", 0.0294, 0.1916, 0.7281], ["O", 0.7466, 0.7232, 0.689], ["O", 0.6169, 0.2421, 0.0967], ["O", 0.5063, 0.8553, 0.8156], ["O", 0.6648, 0.5619, 0.9425], ["O", 0.2512, 0.8885, 0.4506], ["O", 0.4202, 0.4245, 0.757], ["Hf", 0.7958, 0.4925, 0.0512], ["Hf", 0.354, 0.0482, 0.4302], ["O", 0.7687, 0.8549, 0.8996], ["O", 0.8596, 0.0232, 0.4639], ["O", 0.3915, 0.981, 0.6133], ["O", 0.9956, 0.9919, 0.2485], ["Al", 0.9807, 0.1054, 0.3723], ["O", 0.1416, 0.5238, 0.7714], ["O", 0.9024, 0.4525, 0.7188], ["O", 0.0769, 0.1093, 0.5021], ["Hf", 0.6083, 0.727, 0.5585], ["Hf", 0.6944, 0.2946, 0.5499], ["O", 0.9788, 0.7003, 0.7689], ["O", 0.3041, 0.1963, 0.5432], ["Hf", 0.547, 0.8652, 0.1968], ["O", 0.5037, 0.6908, 0.266], ["Al", 0.9408, 0.4071, 0.5523], ["O", 0.228, 0.2892, 0.7415], ["O", 0.5631, 0.5563, 0.4603], ["Al", 0.1476, 0.2287, 0.6043], ["O", 0.2043, 0.6986, 0.9933], ["O", 0.6399, 0.9072, 0.5802], ["Hf", 0.1676, 0.5439, 0.578], ["O", 0.677, 0.3184, 0.7384], ["O", 0.1921, 0.9855, 0.0548], ["O", 0.7665, 0.6926, 0.4473], ["O", 0.5063, 0.9559, 0.37], ["O", 0.3404, 0.5066, 0.5462], ["O", 0.3323, 0.5602, 0.162], ["Al", 0.9861, 0.5451, 0.8265], ["O", 0.8338, 0.0894, 0.0426], ["O", 0.9935, 0.5678, 0.5333], ["O", 0.4711, 0.4141, 0.0093], ["O", 0.2137, 0.6186, 0.3984], ["O", 0.2125, 0.3056, 0.2106], ["Al", 0.7545, 0.0185, 0.9147], ["Hf", 0.6846, 0.0133, 0.411], ["Hf", 0.9381, 0.0568, 0.6302], ["Hf", 0.3889, 0.591, 0.3727], ["O", 0.0202, 0.8993, 0.8918], ["O", 0.9994, 0.3899, 0.9109], ["Al", 0.2281, 0.1489, 0.1358], ["Hf", 0.0046, 0.0051, 0.0601], ["O", 0.8282, 0.091, 0.7837], ["Al", 0.7599, 0.2093, 0.1515], ["O", 0.8389, 0.6116, 0.2196], ["Al", 0.2373, 0.9065, 0.1829], ["O", 0.9202, 0.8279, 0.0917], ["O", 0.5613, 0.0139, 0.1133], ["O", 0.807, 0.441, 0.4849], ["Al", 0.3101, 0.8356, 0.5983], ["Hf", 0.3369, 0.7989, 0.93], ["O", 0.1658, 0.7728, 0.2368], ["Al", 0.1527, 0.383, 0.856], ["O", 0.2518, 0.8454, 0.7728], ["O", 0.738, 0.1344, 0.2933], ["O", 0.3746, 0.8513, 0.1128], ["O", 0.6193, 0.1277, 0.5577], ["O", 0.0973, 0.3698, 0.5489], ["O", 0.2509, 0.4163, 0.9749], ["O", 0.4625, 0.1856, 0.7717], ["Hf", 0.5367, 0.0167, 0.7103], ["O", 0.3757, 0.2043, 0.0814], ["O", 0.7607, 0.3319, 0.9438], ["O", 0.6199, 0.086, 0.8768], ["Hf", 0.5843, 0.2697, 0.903], ["Hf", 0.8772, 0.7864, 0.268], ["Al", 0.1874, 0.6278, 0.14], ["O", 0.6491, 0.5006, 0.1761], ["O", 0.4595, 0.1758, 0.3229], ["O", 0.6468, 0.3455, 0.3688], ["Hf", 0.7234, 0.518, 0.351], ["O", 0.9861, 0.8875, 0.6477], ["O", 0.0782, 0.1803, 0.0746], ["O", 0.4196, 0.4171, 0.2907], ["Hf", 0.5259, 0.5894, 0.0946]]}, "run_times": ["r²SCAN and HSE06 on the channel's crystal in our DFT code (8 atoms): 26 s on 16 vCPUs (Intel Xeon).", "melt, quench and vibrations of the glass with PET-MAD, 6 runs (110 atoms): 1,183 to 3,055 s each on 4 vCPUs (AMD EPYC, Intel Xeon).", "r²SCAN relaxation of the glass in our DFT code, 6 runs (110 atoms): 103 to 421 s each on 16 vCPUs (AMD EPYC, Intel Xeon).", "levels of the glass in our DFT code, once with HSE06 and twice with dielectric-dependent PBE0, 6 runs (110 atoms): 289 to 497 s each on 16 vCPUs (AMD EPYC).", "melt and quench of the insulator on the channel with PET-MAD, 10 runs (225 atoms): 495 to 1,260 s each on 16 vCPUs (AMD EPYC, Intel Xeon).", "r²SCAN relaxation of the stack in our DFT code, 10 runs (225 atoms): 121 to 373 s each on 16 vCPUs (AMD EPYC, Intel Xeon)."]}